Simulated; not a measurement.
{"formula": "ZrSi2", "space_group": "Pnma", "property": "pair of antisites", "of": {"defect": "Si and Zr on each other's sites", "charge": 0}, "method": {"name": "r²SCAN supercell, relaxed in a fixed cell", "program": "dft", "known_error": "It wasn't checked against measurement; in our tests larger cells changed it by up to 0.52 eV, and may change it by more where the two atoms aren't neighbours or leave their sites."}, "notes": ["Two nearby atoms of unlike elements, from among Si and Zr, were exchanged in a supercell of 48 atoms that repeats every 9.5 Å, and all atoms were relaxed in the fixed cell.", "An element's sites are numbered in the order in which the structure lists them."], "values": {"energy_to_exchange_two_nearby_atoms_eV": 3.8}, "structure": {"cell": {"a": 6.112, "b": 3.624, "c": 9.214}, "sites": [["Zr", "4c", 0.1674, 0.25, 0.129], ["Si", "4c", 0.1279, 0.25, 0.4368], ["Si", "4c", 0.167, 0.25, 0.8243]], "relaxed_in": "r²SCAN", "starting_structure": "a calculated one from the Alexandria database"}, "ground_state": {"method": "r²SCAN", "program": "dft", "energy_above_hull_meV_per_atom": 64, "magnetic_order": "none"}, "notes_on_the_results": {"notes": ["The cheapest pair is Si1–Zr (2.83 Å), whose exchange takes 3.80 eV.", "The mean distance to the atoms that were nearest to each site goes from 2.55 to 2.74 Å with Zr on Si1's site (4 Si, which end at 2.55 to 2.91 Å) and from 2.80 to 2.86 Å with Si on Zr's site (1 Zr and 8 Si, which end at 2.39 to 3.52 Å). Those atoms are each site's nearest before the swap, and needn't be so afterwards. The distances that shorten by 0.4 Å or more, to under 3.6 Å, are 1 Si–Zr from 3.58 to 2.67 Å, 1 Si–Zr from 3.62 to 2.78 Å, 1 Si–Si from 2.83 to 2.39 Å, 2 Si–Zr from 3.60 to 3.14 Å and 1 Si–Zr from 3.96 to 3.14 Å. In all, 1 Si and 1 Zr move by 0.9 to 1.0 Å.", "A learned potential (PET-OMat) gave DFT its first guesses, and found no other low minimum by pushing the atoms around this pair, leaving aside any in which it goes back. Also relaxed: Si2–Zr (2.75 Å), 0.12 eV higher; Si1–Zr (2.88 Å) from a pushed guess, 0.17 eV higher; Si2–Zr (2.77 Å), 0.33 eV higher; Si1–Zr (2.88 Å) from its first guess, 0.40 eV higher; Si1–Zr (2.85 Å), 0.81 eV higher. Part of that comparison is only on the relaxation's coarser k-points. A further pair was relaxed only with that potential, which puts Si2–Zr (2.81 Å) higher, though it can misrank them.", "The remaining notes are on the crystal's structure and ground state.", "The crystal lies 64 meV per atom above another structure of this formula, a measured one (COD 1532424) in space group Cmcm."]}, "run_times": {"this_property": ["The learned potential PET-OMat, relaxations of a supercell with an antisite pair (48 atoms, 6 defect positions): 25 s on 16 vCPUs (AMD EPYC).", "r²SCAN relaxation in a fixed cell, 8 runs (48 atoms, 3×3×3 k-mesh): from 34 s (7 steps) to 59 s (6 steps) on 16 vCPUs (Intel Xeon), summing to 6.9 min.", "r²SCAN single point, 17 runs: from 10 s (12 atoms, 768 k-points) to 2.6 min (48 atoms, 192 k-points) on 16 vCPUs, summing to 17 min.", "r²SCAN single point (12 atoms, 108 k-points): 10 s on 4 vCPUs (Intel Xeon).", "Together these used 6.5 vCPU-hours.", "Its runs, timed or not, include those on the perfect crystal."]}}